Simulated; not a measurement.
{"formula": "BaNi2As2", "space_group": "C2/c", "property": "Bader charges", "method": {"name": "r²SCAN, with Bader's analysis of the density", "program": "our DFT code", "known_error": "In our tests on over 100 crystals, our DFT code's and VASP's mean charges of an element differed by 0.01 e in the median, and by about 0.3 e at most, in perchlorates, where our DFT code's match a calculation with all the electrons."}, "notes": ["A Bader charge is not an oxidation state: in a salt it's usually smaller, and in an alloy it also counts how the atoms share the space.", "Our own script averages the atoms' charges, and gives any maximum of the density on a bond between two like atoms of a non-metal or metalloid to those atoms.", "Electrons between the atoms, as in an electride, count as an atom's unless the density has a maximum there."], "caution": "The crystal's structure or ground state is in some doubt; see the notes after the results.", "structure": {"cell": {"a": 10.782, "b": 6.541, "c": 7.786, "beta": 133.39}, "sites": [["Ba", "4e", 0, 0.124, 0.25], ["Ni", "8f", 0.107, 0.391, 0.9914], ["As", "8f", 0.1853, 0.3696, 0.7736]], "relaxed_in": "r²SCAN", "starting_structure": "a calculated one from the Alexandria database"}, "values": {"mean_charges_e": {"Ba": 1.3, "Ni": -0.03, "As": -0.62}, "mean_basin_volumes_Å3": {"Ba": 25.9, "Ni": 14.1, "As": 22.8}}, "ground_state": {"method": "r²SCAN", "program": "our DFT code", "energy_above_hull_meV_per_atom": 15, "magnetic_order": "none"}, "notes_on_the_results": {"notes": ["The remaining notes are on the crystal's structure and ground state.", "The crystal lies 15 meV per atom above another structure of this formula, one from the Materials Project in space group I4/mmm."]}, "run_times": {"this_property": ["Our DFT code, r²SCAN single point with Bader charges (10 atoms, 504 k-points): 26 s on 16 vCPUs (Intel Xeon)."]}}